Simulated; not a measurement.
{"formula": "Sr3Cu2O6", "space_group": "I4/mmm", "property": "phonon-limited electrical resistivity", "method": {"name": "An attempt at harmonic phonons and their coupling to each spin's electrons by linear response in PBEsol, without spin–orbit coupling, and then at the Boltzmann equation with the spins held as they came out, whose result our own script scales to the converged plasma energies", "program": "dft"}, "notes": ["Magnons and disorder of the spins are left out. They add to the resistivity and mix the two spins' currents, the more so the nearer the ordering temperature is, which isn't calculated here.", "These numbers are for spins that are held in order, which can itself make directions differ. If the real crystal orders only below 300 K, or not at all, then at 300 K its current isn't polarised, and any disordered moments may scatter more than the phonons do.", "It's in PBEsol since we don't run r²SCAN's linear response on magnets.", "The remaining notes are on the crystal's structure and ground state.", "Without a U, r²SCAN can turn an insulating oxide or halide with moments into a metal.", "r²SCAN can give a metal moments that are too large, or that the real one lacks, and can choose the wrong order."], "caution": "Some of these results are doubtful; see the notes after them.", "structure": {"cell": {"a": 3.844, "c": 19.873}, "sites": [["Sr", "2a", 0, 0, 0], ["Sr", "4e", 0, 0, 0.1791], ["Cu", "4e", 0, 0, 0.401], ["O", "4e", 0, 0, 0.3035], ["O", "8g", 0, 0.5, 0.0861]], "relaxed_in": "r²SCAN", "starting_structure": "a calculated one from the Alexandria database"}, "values": {"resistivity_300K_microohm_cm": null}, "ground_state": {"method": "r²SCAN", "program": "dft", "energy_above_hull_meV_per_atom": 62, "magnetic_order": "antiferromagnetic"}, "notes_on_the_results": {"notes": ["No value is given. PBEsol loses or turns 58% of its moments, so the response would be of another state than the ground state's. Either state may be the real one.", "The run's numbers follow all the same. They may be far off.", "The DFT code relaxed the crystal again in PBEsol, starting from the ground state's magnetic order, where its volume is 2.1% smaller. The moments within its atoms' spheres are 54% below the ground state's. Linear response gave its harmonic phonons and their coupling to each spin's electrons, on a mesh that stands for a supercell 13 Å wide.", "With the spins held as they came out, the Boltzmann equation gives a perfect crystal 57.5 μΩ cm from phonons at 300 K, as the inverse of its mean conductivity. Its principal values are 37.9, 39.6 and 2144. The mean free path, weighted by the current, is 4.26 nm.", "Carriers, in PBEsol: those of each spin have a plasma energy of 1.85 eV and 0.19 states per eV per atom, with λ = 0.35 and λ_tr = 0.39. λ_tr counts each collision by how much it turns the current.", "The two spins conduct alike along every direction, so the current isn't polarised.", "By Drude's formula, the resistivity is scaled from the plasma energies on the Fermi surface's mesh to the converged ones. On half as many points along each axis of that mesh, it differs by up to 4%. For any spin that carries much of the current, the full mesh's density of states is within 3% of the converged one. The phonons' own mesh wasn't refined. The phonons were calculated directly at none of the wavevectors that would double the magnetic cell, so an instability there could be missed."], "on_the_method": {"known_error": "It leaves out magnons and disorder of the spins, and in our tests it gave 0.24 to 0.79 times the measured resistivities of seven magnets that are ordered at 300 K, and Fe's current a polarisation of 21%, against 77% measured in a film (arXiv:2412.20531). Those runs had passed the checks that this one failed."}}, "run_times": {"this_property": ["PBEsol single point (22 atoms, 36 k-points, spin-polarised): 14 s on 4 vCPUs (Intel Xeon).", "PBEsol single point (22 atoms, 320 k-points, spin-polarised): 18 s on 16 vCPUs (Intel Xeon).", "PBEsol relaxation (22 atoms, 189 k-points, spin-polarised, 8 steps): 26 s on 16 vCPUs (Intel Xeon).", "PBEsol DFPT electron–phonon coupling with its ground state and Boltzmann resistivity (22 atoms, 243 k-points, 9-point q-mesh, 4,608-point fine k- and q-mesh, spin-polarised): 3.8 h on 60 vCPUs (Intel Xeon).", "Together these used 228 vCPU-hours."]}}